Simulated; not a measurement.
{"formula": "Ba2Nb2O7", "space_group": "Cmc2_1", "property": "point defect", "of": {"defect": "W on Nb's site", "site": ["Nb", "4a", 0, 0.3364, 0.451]}, "method": {"name": "r²SCAN supercell at one k-point, searched from several starting structures in PBEsol, relaxed in VASP, given its energies by single points in our DFT code, corrected for its size, and set against HSE06's band edges", "program": "VASP 6.6.1 for the supercells' structures, with our DFT code for their energies, our DFT code for the band edges and the permittivity, and pydefect 0.10.1 for the correction", "known_error": "Twenty donors' levels were 0.15 eV from measured ones on average, but the seven deeper than 0.1 eV were 0.4 off and the worst 1.4; formation energies were 0.5 eV off for Schottky and Frenkel pairs, nearly all in halides, and a like calculation of neutral oxygen vacancies was 0.8 eV off. All those tests but the oxygen vacancies' had VASP's energies for the supercells, and not our DFT code's. The cells weren't relaxed again in our DFT code, which would usually change the energies only slightly."}, "notes": ["Only the nearest neighbours are listed, so longer bonds may be left out. In such a compound of Nb, HSE06's gap may be too wide as well as too narrow, and the levels' depths err with it. The edges' error also passes into the formation energies of charged states, and of those with a shallow or localised carrier.", "Spin–orbit coupling is left out, though it is strong in the 5d shell of W, so any level or spin that involves that shell is less sure.", "The remaining notes are on the crystal's structure and ground state.", "In a wide-gap oxide of Ti, V, Nb, Ta, Mo or W, the gap in r²SCAN is typically 0 to 15% below the measured edge of absorption, by our tests."], "caution": "Some of these results are doubtful; see the notes after them.", "values": {"host_band_gap_eV": 4.26, "stable_charges": [1, 0], "further_charges_may_be_stable": true, "transition_levels": [{"charges": "+1/0", "above_valence_band_eV": null, "below_conduction_band_eV": null}], "formation_energy_with_fermi_level_at_valence_band_top_eV": {"+1": -3.09, "0": null}, "formation_energy_with_fermi_level_in_mid_gap_eV": -0.96, "growth_for_these_energies": {"favours_the_defect": "most", "chemical_potentials_from_elements_at_0_K_eV": {"W": 0.0, "Nb": -1.99}, "in_equilibrium_with": ["the phases into which the crystal would decompose, in its place", "elemental W", "solid BaNb₂O₆ from the Materials Project", "solid Ba₅Nb₄O₁₅ from the Materials Project", "solid BaWO₄ from the Materials Project"]}, "unpaired_electrons": {"+1": 0, "0": 1}}, "structure": {"cell": {"a": 4.018, "b": 27.277, "c": 6.019}, "sites": [["Ba", "4a", 0, 0.0514, 0], ["Ba", "4a", 0, 0.2008, 0.4276], ["Nb", "4a", 0, 0.3364, 0.451], ["Nb", "4a", 0, 0.4389, 0.9934], ["O", "4a", 0, 0.0531, 0.5242], ["O", "4a", 0, 0.1527, 0.9833], ["O", "4a", 0, 0.2873, 0.6632], ["O", "4a", 0, 0.2968, 0.2116], ["O", "4a", 0, 0.3906, 0.7828], ["O", "4a", 0, 0.403, 0.2788], ["O", "4a", 0, 0.4941, 0.7899]], "relaxed_in": "r²SCAN", "starting_structure": "a guess, made by putting other elements into another crystal's structure, and relaxing or resizing it with learned potentials"}, "ground_state": {"method": "r²SCAN", "program": "our DFT code", "energy_above_hull_meV_per_atom": 10, "magnetic_order": "none"}, "notes_on_the_results": {"notes": ["Charges from +1 to −3 were calculated, in a supercell of 88 atoms whose images lie 10.0 Å apart. There, at one mean-value k-point, away from Γ, VASP relaxed 20 defect structures with PBEsol, and then, with r²SCAN, the best at each charge that the defect held. A relaxation stops, often at its first step in the second functional, once it is predicted to gain under 4 meV more in the first or 8 meV in the second, and that gain is counted. One that runs out of steps may have up to 50 meV left. The size correction (after Kumagai and Oba) uses a static permittivity of 25 to 195 by axis. Of two sites it is on the one that is lowest at a charge of +1, by 0.22 eV in PBEsol. Its other charges were started only there, and on another site its levels may differ.", "Aligned by the mean electrostatic potential, HSE06's valence-band top lies 0.73 eV below r²SCAN's, and its conduction-band bottom 0.30 eV above r²SCAN's, whose gap is 3.23 eV with the supercell's settings. Unless it is said below, a deep level stays put while those edges move, so its depth changes by that edge's shift.", "The formation energies and levels are from single points in our DFT code with r²SCAN, at the same k-point, on the structures that VASP relaxed: the perfect cell's and the defect's at charges of +1, 0 and −1, and also as the trapped electron distorts it. The elements' energies are our DFT code's too, as the chemical potentials are. The structures, the spins, the orbitals that decide which states count and the relaxation that follows a capture are VASP's. So are r²SCAN's own gap and band edges above.", "It isn't known whether the defect can turn negative.", "At a charge of +1, it has 5 O at 1.76 to 2.00 Å, where Nb had 5 O at 1.80 to 2.09 Å. At a charge of 0 the defect has the localised electron. 38% of its orbital is on one Nb, with 20% on one W and 14% in all on two more Nb nearby. The first Nb's 6 bonds to O, of 1.86 to 2.48 Å, change by between −0.03 and +0.08 Å.", "These energies put the crystal 10 meV per atom above its competing phases of other formulas, which is within the functional's error, so it is taken as level with them, which narrows the chemical potentials' range or fixes them.", "The following capture's numbers are only for information, and aren't settled, since the energy of one of its two charges isn't. At a charge of 0 the defect can capture a hole from the valence-band top, which frees 3.95 eV. The atoms then move, by 2.0 amu^½ Å in mass-weighted distance, and give 0.61 eV to phonons, so the emission peaks at 3.34 eV. Of that relaxation, 0.31 eV is the correction for the cell's size, mostly for the ions' polarisation beyond it. The motion and its forces are only those within the cell. By the forces that set off that motion, the phonons' mean energy is 75 meV, and so the Huang–Rhys factor is 8.1. That makes the band 0.50 eV wide at half its height in the cold, and 0.53 eV at 300 K. The two states' parabolas cross 4.6 eV up, which is the classical barrier to capture without light. Any error in HSE06's gap passes into these energies.", "Where W has a partly filled d or f shell, its levels are less sure, since r²SCAN misplaces such a shell. At a charge of −1 the extra electrons spread widely from each of the search's usual starting structures that settled in PBEsol, whose conduction band lies too low. A DX centre isn't ruled out.", "These further numbers aren't settled. A state at a charge of −1 isn't counted, since this method can't put a further, loosely held electron on the same footing as the trapped first one. If it is counted, then by r²SCAN's own states, at +1, 0 and −1, without the trapped one, (+1/−1) lies 0.03 eV below the conduction-band bottom. A carrier in a wide orbital is counted from its band edge there, and moves with it from r²SCAN to HSE06. The energy of so spread an electron depends on the cell. At its one k-point, the perfect crystal's lowest empty level lies 0.02 eV above the conduction-band bottom.", "At a charge of 0 the electron is loosely trapped. In our tests such ones came out up to 1.1 eV deeper than in HSE06, so that charge's energy and levels aren't settled.", "These numbers aren't settled, and are only for information. With the Fermi level at the valence-band top, the formation energy came out at 0.86 eV at a charge of 0. A localised carrier's energy is from an orbital of the distorted cell without it, and moves with its band edge from r²SCAN to HSE06. Counted from the valence-band top, the runs put the level (+1/0) at 3.95 eV.", "O₂ is taken as no richer than at 1000 K and 1 bar, and all else is at 0 K. With the Fermi level less than 3.09 eV above the valence-band top its energy is below zero, so it would form until it had pushed the Fermi level back."]}, "run_times": {"this_property": ["Our DFT code, r²SCAN single point (22 atoms, 40 k-points): 19 s on 4 vCPUs (AMD EPYC).", "Our DFT code, HSE06 single point (22 atoms, 36 k-points): 82 s on 16 vCPUs (AMD EPYC).", "Our DFT code, r²SCAN single point with band energies (22 atoms, 100 k-points, bands at 4 k-points): 35 s on 4 vCPUs (AMD EPYC).", "Our DFT code, r²SCAN DFPT Γ-point phonons, permittivity and Born charges with their ground state (22 atoms, 40 k-points, further k-points of its own for the field's response): 1.8 min on 16 vCPUs (AMD EPYC).", "Our DFT code, r²SCAN DFPT Γ-point phonons with their ground state (22 atoms, 120 k-points): 3.3 min on 16 vCPUs (AMD EPYC).", "pydefect, finite-size charge corrections, 31 runs: 2 to 5 s each on 4 vCPUs (AMD EPYC), summing to 1.8 min.", "Our DFT code, r²SCAN single point, 5 runs (88 atoms, 1 k-point): from 23 s to 2.4 min (spin-polarised, charged cell) on 4 vCPUs (Intel Xeon), summing to 6.4 min.", "Our DFT code, r²SCAN single point with band energies (22 atoms, 100 k-points, bands at 14 k-points): 78 s on 4 vCPUs (Intel Xeon).", "Its runs, timed or not, include those on the perfect crystal, and any on an element, but not those behind its hull of competing phases."]}}